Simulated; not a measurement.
{"formula": "Mg2Ni", "space_group": "I4/mmm", "property": "magnetic ground state among collinear orders", "method": {"name": "r²SCAN", "program": "dft", "known_error": "On metals of V to Ni other than oxides and halides in our tests, it told rightly whether a magnet has a net moment or is an antiferromagnet in 82 of 96, made strong magnets' net moments 14% too large on average, and gave moments to 13 of 22 that have no magnetic order. Its competing phases and elements may have used any of our builds. Put on one zero, their energies agreed within 0.13 meV per atom in nine of ten, but about one magnetic run in fifty ended in another state."}, "notes": ["The moments are spins alone, and a site's is that within a sphere whose radius is about 0.4 of its atom's shortest bond.", "Moments that are too large can reverse the polarisation's sign, as they do in iron.", "In our tests r²SCAN made most magnetic metals' net moments too large, a few by over half. A weak moment can be several times too large, and even a large one may not be real."], "caution": "Some of these results are doubtful; see the notes after them.", "values": {"magnetic_order": "ferromagnetic", "kind_of_order_is_decided_in_this_method": true, "net_moment_μB_per_formula_unit": 0.33, "magnetisation_T": 0.078, "site_moments_μB": {"Ni": 0.4}, "spin_polarisation_at_fermi_level_percent": -9, "list_of_orders": [{"order": "parallel spins", "energy_meV_per_magnetic_atom": 0}, {"order": "spins opposed in all of the Ni–Ni pairs at 5.73 Å (0.3 μB on Ni)", "energy_meV_per_magnetic_atom": 2.1}, {"order": "no moments", "energy_meV_per_magnetic_atom": 14.3}]}, "structure": {"cell": {"a": 3.062, "c": 10.544}, "sites": [["Mg", "4e", 0, 0, 0.3591], ["Ni", "2a", 0, 0, 0]], "relaxed_in": "r²SCAN", "starting_structure": "a calculated one from the Open Quantum Materials Database"}, "ground_state": {"method": "r²SCAN", "program": "dft", "energy_above_hull_meV_per_atom": 44}, "notes_on_the_results": {"notes": ["By their coarse meshes of k-points, the list's energies can be several meV off.", "The polarisation is averaged over about 0.1 eV, and is negative since it favours the minority spin.", "The crystal lies 44 meV per atom above another structure of this formula, a measured one (COD 1008171) in space group P6_222.", "DFT often gives a metal weak moments that the real one lacks, so this one's may not be real.", "This is the lowest state found from six collinear starts. The list's distances and energies, per Ni, are from rougher runs with fewer k-points, on the structure relaxed from parallel spins. With the full k-points, and relaxed only where that promised a gain, the best other state lies 4.5 meV per Ni higher."]}}